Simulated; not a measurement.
{"formula": "Sc2Ir2Ga", "space_group": "Immm", "property": "electric field gradients and quadrupole couplings", "method": {"name": "r²SCAN", "program": "dft", "known_error": "These runs use's own PAW data, which differ from the ground state's."}, "notes": ["The gradients are for atoms at rest. Vzz is the tensor's principal value of largest size. A coupling is the size of eQVzz/h, for the isotope's tabulated quadrupole moment Q (Stone, IAEA, INDC(NDS)-0833, 2021).", "Spin–orbit coupling is left out, which can move the gradients at and beside Ir. In our tests it moved some heavy elements' by next to nothing, and Bi's in Bi₂Se₃ by over half."], "caution": "Some of these results are doubtful; see the notes after them.", "values": {"sites": {"Sc": {"Vzz_1e21_V_per_m2": -3.72, "asymmetry": 0.01, "isotope": "45Sc", "quadrupole_coupling_size_MHz": 19.8, "highest_NQR_line_MHz": 4.24}, "Ir": {"Vzz_1e21_V_per_m2": -40.2, "asymmetry": 0.84, "Vzz_axis": "along b (towards a neighbouring Ir)", "isotope": "191Ir", "quadrupole_coupling_size_MHz": 794, "highest_NQR_line_MHz": 441}, "Ga": {"Vzz_1e21_V_per_m2": 16.4, "asymmetry": 0.6, "isotope": "69Ga", "quadrupole_coupling_size_MHz": 67.9, "highest_NQR_line_MHz": 35.9}}}, "structure": {"cell": {"a": 4.065, "b": 5.63, "c": 7.728}, "sites": [["Sc", "4i", 0, 0, 0.3002], ["Ir", "4g", 0, 0.2651, 0], ["Ga", "2b", 0, 0.5, 0.5]], "relaxed_in": "r²SCAN", "starting_structure": "a calculated one from the Alexandria database"}, "ground_state": {"method": "r²SCAN", "program": "dft", "energy_above_hull_meV_per_atom": 52, "magnetic_order": "none"}, "notes_on_the_results": {"notes": ["By Löwdin's projections in the DFT code, Ir's d orbitals hold 8.16 electrons, and dxy + dx²−y² − (dxz + dyz)/2 − dz² is +0.12, with z along the axis of Vzz. These counts move charge from anions to cations, so they compare only between sites with like neighbours, and to about 0.03 electron. A positive imbalance makes Vzz more positive, but uneven p orbitals, which aren't counted, often outweigh it.", "The gradient at Ir is less sure than the known error says.", "At Sc and Ga, a coarser mesh of k-points may change the gradient by up to a quarter, or by 0.04 × 10²¹ V/m² where it is small.", "Where the asymmetry is near 1, Vzz's sign and axis say little."]}, "run_times": {"this_property": ["r²SCAN single point with electric field gradients (5 atoms, 4,800 k-points): 2.0 min on 4 vCPUs (Intel Xeon).", "r²SCAN single point with electric field gradients on a coarser k-mesh as a check (5 atoms, 2,304 k-points): 18 s on 4 vCPUs (Intel Xeon).", "r²SCAN single point (5 atoms, 1,152 k-points): 21 s on 4 vCPUs (AMD EPYC).", "Together these used 10 vCPU-minutes."]}}